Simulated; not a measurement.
{"formula": "CaMn7O12", "space_group": "Im-3", "property": "magnetic ground state among collinear orders", "method": {"name": "r²SCAN+U (U = 1.7 eV on Mn)", "program": "dft", "known_error": "On oxides and halides with a U in our tests, it told rightly whether a magnet has a net moment or is an antiferromagnet in 158 of 184, missed measured ordered moments by 0.3 μB on average, and gave an order to 10 of 11 that really have none. Its competing phases and elements may have used any of our builds. Put on one zero, their energies agreed within 0.13 meV per atom in nine of ten, but about one magnetic run in fifty ended in another state."}, "notes": ["The moments are spins alone, and a site's is that within a sphere whose radius is about 0.4 of its atom's shortest bond.", "A label such as Mn2 counts that element's sites, in the structure's order.", "The polarisation is averaged over about 0.1 eV."], "caution": "Some of these results are doubtful; see the notes after them.", "values": {"magnetic_order": "ferromagnetic", "kind_of_order_is_decided_in_this_method": false, "net_moment_μB_per_formula_unit": 27.0, "magnetisation_T": 1.56, "site_moments_μB": {"Mn2": 3.33, "Mn1": 3.46, "O": -0.04}, "spin_polarisation_at_fermi_level_percent": 100, "whole_band_gap_of_the_insulating_spin_eV": 3.78, "list_of_orders": [{"order": "parallel spins", "energy_meV_per_magnetic_atom": 0}, {"order": "spins opposed in 1/3 of the Mn1–Mn2 pairs at 3.20 Å, none of the Mn2–Mn2 pairs at 3.69 Å and 2/3 of the Mn1–Mn1 pairs at 3.69 Å", "energy_meV_per_magnetic_atom": 22}, {"order": "spins opposed in half of the Mn1–Mn2 pairs at 3.20 Å, none of the Mn2–Mn2 pairs at 3.69 Å and all of the Mn1–Mn1 pairs at 3.69 Å", "energy_meV_per_magnetic_atom": 33}, {"order": "spins opposed in all of the Mn1–Mn2 pairs at 3.20 Å, none of the Mn2–Mn2 pairs at 3.69 Å and none of the Mn1–Mn1 pairs at 3.69 Å", "energy_meV_per_magnetic_atom": 84}]}, "structure": {"cell": {"a": 7.388}, "sites": [["Ca", "2a", 0, 0, 0], ["Mn", "6b", 0, 0.5, 0.5], ["Mn", "8c", 0.25, 0.25, 0.25], ["O", "24g", 0, 0.1785, 0.3089]], "relaxed_in": "r²SCAN+U (U = 1.7 eV on Mn)", "starting_structure": "a calculated one from the Materials Project"}, "measured": ["The measured magnetic order is antiferromagnetic, with two coexisting incommensurate modulations, at 5 K, by neutron diffraction, on a powder, for the crystal whose published structure has space group R-3 (Johnson et al., arXiv:1110.4585, 2011).", "A real order can be non-collinear, or repeat over a longer distance than any of the few arrangements that are calculated."], "ground_state": {"method": "r²SCAN+U", "program": "dft", "energy_above_hull_meV_per_atom": 0}, "notes_on_the_results": {"notes": ["By their coarse meshes of k-points, the list's energies can be several meV off.", "The crystal's relaxation began in space group P-1 with 40 atoms in the primitive cell, and ended within 0.03 Å of the higher symmetry of space group Im-3.", "This is the lowest state found from 19 collinear starts. The list's distances and energies, per Mn, are from rougher runs with fewer k-points, on the structure relaxed from parallel spins. With the two compared states relaxed and with the full k-points, the best other state lies 21 meV per Mn higher. The list leaves out further states, from +67 up.", "The electrons with a U may settle in several states, and this is the lowest that a search found in this cell.", "The ground state's Fermi level lies about 1.0 eV above a gap of about 0.5 eV, with 3 electrons between them for every 20 atoms. It is a half-metal, with its gap in the minority spin.", "The crystal comes out as a metal with its U, which suits insulators: a U favours moments, and an order of charges or orbitals that would open a gap can be missed."]}}